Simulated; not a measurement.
{"material": "rutile TiO₂ with 1 In for Ti and 1 Sb for Ti in 16 formula units, in the lowest arrangement found, stress-free", "wanted": "its permittivity, soft modes and gap, as a capacitor's dielectric", "series": ["rutile TiO₂ with 1 M for Ti and 1 Sb for Ti in 16 formula units, in the lowest arrangement found, stress-free: M changes", "rutile TiO₂ with n times 1 In for Ti and 1 Sb for Ti, in the lowest arrangement found, stress-free: the share changes", "rutile TiO₂ with 1 In for Ti in 16 formula units, made neutral, in the lowest arrangement found, stress-free: what makes it neutral changes", "rutile TiO₂ with 1 In for Ti and 1 M for Ti in 16 formula units, in the lowest arrangement found, stress-free: M changes"], "method": "Plane-wave PAW DFT in VASP 6.6.1 (a patched build, r10), at 0 K and without spin, in a neutral periodic cell, Ti₁₄InSbO₃₂. It has a cutoff of 600 eV, mostly the GW potentials, a correction for Pulay stress, and 8 k-points, moved a quarter of a step off Γ. The learned potential PET-MAD relaxed all 6 distinct arrangements of the added and missing atoms. It then searched for distortions from 190 shaken starts, and PBEsol relaxed its lowest 6 minima and went on from the lowest. The arrangements had two searches, of which the second and longer favoured symmetric ones, and replaced the first only if PBEsol put it 3 meV per formula unit lower. Each functional relaxed the atoms and the lattice itself, and went on downhill wherever a vibration at Γ was unstable, alone or with a strain, whose stiffness was taken from the learned potential. So only distortions with this cell's period were tried. Force constants are by central differences: along all 141 directions in PBEsol, and along the soft and polar ones (23 in r²SCAN+rVV10 and 24 in the LDA) in the others, with PBEsol's between the rest. Optical permittivities and Born charges are by perturbation theory, which VASP doesn't have for meta-GGAs. So each permittivity that is labelled r²SCAN+rVV10 has that functional's structure and forces, but PBEsol's optical part and Born charges on that structure. For fields of 1 MV/cm, the atoms are relaxed at fixed strain under the field's forces on their zero-field Born charges, with the symmetry that the field leaves. Gaps are on a finer mesh through Γ. A hybrid's is for the r²SCAN+rVV10 structure, as PBEsol's gap there plus the hybrid's change from it on a coarse mesh. The dielectric-dependent hybrid is PBE0 with its share of exact exchange set to 1 over PBEsol's mean optical permittivity there.", "definitions": "Permittivities are relative and at fixed strain, for one domain with classical ions at 0 K, and have no part from moving walls, hopping defects or carriers. a, b and c are the conventional axes of the ideal rutile structure, as this cell deforms them. Where it shears them, values along a, b and c are along the three perpendicular directions that lie nearest to them. A mean is a third of the trace. A numerical range is for every force constant being 0.1 eV/Å² stiffer or softer, and a permittivity is given as over a value where a direction that carries a dipole is too flat to resolve. The permittivity between two fields is the change in electric displacement over the change in field, each applied to the relaxed cell. An axis's soft mode is the lowest transverse vibration that gives at least a tenth of the ions' permittivity along it, or else the one that gives most. Where several give about a tenth, a slight change in the forces can change which that is. A negative frequency is an imaginary one. A polar distortion is one that allows a polarisation which the ions on their ideal sites wouldn't, and may be only a dopant's off-centring. Shifts are from the nearest ideal sites, less the anions' mean shift. Their polarisation has no part from the electrons, and includes that of the atoms that move around a dopant or vacancy, which isn't ferroelectricity. Space groups hold within 0.012 Å, and coordinations are Hoppe's effective ones. A cell's framework is the bonds of the cations on Ti's sites, up to 1.3 times each one's mean length. The cell counts as its phase while it keeps most of the ideal framework's bonds, gains few others, and keeps roughly its shape, so it may be tilted, distorted, or rebuilt around a dopant.", "known_errors": ["Against measurements, where the first method is judged by marks that were set beforehand. In these checks alone, a cell with any polar distortion counts as having a 1/ε of 0, since none of the measured crystals is ferroelectric.", "1/ε of rutile, anatase, SnO₂ and GeO₂ at room temperature, in r²SCAN+rVV10, PBEsol and the LDA: 7 values are off by a mean 27%, 31% and 21%, or with signs −23%, −31% and −19% (mark 20%). That misses.", "1/ε of rutile, titanates and BaZrO₃ under 50 K, in r²SCAN+rVV10, PBEsol and the LDA: 6 values are off by a mean 32%, 49% and 31%, or with signs −27%, −49% and −2.7% (mark 20%). That misses.", "1/ε between undoped oxides or their axes, in r²SCAN+rVV10, PBEsol and the LDA: 20 changes are off by 23%, 24% and 26% of their mean size (mark 50%); the sign is right in 20, 20 and 20 of 20 (mark 80%). That passes. Scored again afterwards, with each polar cell's own permittivity: 20 changes are off by 24%, 26% and 26% of their mean size; the sign is right in 20, 19 and 20 of 20.", "1/ε with doping or alloying, in rutile, perovskites and MgO, where Al in rutile has only a sign, in r²SCAN+rVV10, PBEsol and the LDA: 7 changes are off by 132%, 122% and 136% of their mean size (mark 50%); the sign is right in 8, 5 and 7 of 10 (mark 80%). That misses. Scored again afterwards, with each polar cell's own permittivity: 7 changes are off by 62%, 72% and 63% of their mean size; the sign is right in 8, 6 and 7 of 10.", "SrTiO₃'s permittivity between ±1 MV/cm at room temperature, from a fit that is probably extrapolated, and which of two directions in rutile a field lowers more, in r²SCAN+rVV10, PBEsol and the LDA: 1 value is off by 39%, 54% and 17%, or with signs 39%, 54% and 17% (mark 30%); the sign is right in 1, 1 and 1 of 1 (mark 100%). That misses.", "Undoped oxides' soft modes at room temperature, in r²SCAN+rVV10, PBEsol and the LDA: 11 values are off by a mean 17%, 27% and 15%, or with signs −14%, −27% and −9% (mark 15%). That misses.", "Undoped oxides' lattice constants at room temperature, in r²SCAN+rVV10, PBEsol and the LDA: 12 values are off by a mean 0.2%, 0.3% and 1.2%, or with signs −0.2%, −0.3% and −1.2% (mark 0.5%). That passes.", "Undoped oxides' optical permittivity, which for the first method is PBEsol's on its structure, in r²SCAN+rVV10, PBEsol and the LDA: 7 values are off by a mean 15%, 16% and 15%, or with signs 15%, 16% and 15% (mark 10%). That misses.", "Undoped oxides' gaps, mostly optical ones, in HSE06, the dielectric-dependent hybrid, r²SCAN+rVV10, PBEsol and the LDA: 18 values are off by a mean 8%, 6%, 29%, 42% and 40%, or with signs −2.6%, 3.0%, −29%, −42% and −40% (mark 10%); 11 changes are off by 38%, 20%, 38%, 48% and 43% of their mean size (mark 50%); the sign is right in 10, 11, 10, 9 and 10 of 11 (mark 80%). That passes.", "Undoped rutile TiO₂ is much too soft here. Its permittivity in r²SCAN+rVV10 is about 270 along a and 440 along c, against a measured 90 and 167 at room temperature, and 115 and 251 at 4 K (Samara and Peercy). So it probably turns polar too readily with strain or dopants. In PBEsol even the stress-free crystal distorts, by its vibration at (½, ½, ¼), which the real one doesn't.", "A ferroelectric cell's permittivity is that of one frozen domain. So a dopant or strain that makes it more polar can lower it here, and yet raise it at room temperature, by bringing the Curie point nearer. No such permittivity has a check against measurements.", "A finer k-mesh moved a soft mode's force constant by up to 0.1 eV/Å² in rutile, anatase and SrTiO₃, which is about 3% of a permittivity of 100, and 30% of one of 1,000. Equivalent axes can differ by as much. Four cases were repeated whole on finer meshes, which moved their gaps by under 1%.", "In the first 63 repeats in Quantum ESPRESSO, with other potentials, PBEsol's 1/ε differed by a median 3%. Soft crystals differed more: KTaO₃'s permittivity was about 330 here and 2,500 there, and BaO's 109 and 75.", "A doped cell is one arrangement, and not an average over them. So the arrangement, and the cell's shape, can decide the sign of a change, and of a trend with the share.", "The learned potential slightly favours polar forms. Of the first 135 cells that were searched again from another seed, two ended lower, by 1 and 4 meV per formula unit. "], "doubts": ["Some of these results are doubtful; see the notes after them."], "principal_static_permittivities": {"r²SCAN+rVV10": [184, 220, 560]}, "its_share_of_the_ions'_permittivity": {"r²SCAN+rVV10": [0.11, 0.39, 0.56]}, "gap_eV": {"r²SCAN+rVV10": 2.23, "HSE06": 3.41, "dielectric-dependent hybrid": 3.11}, "dielectric-dependent_hybrid's_share_of_exact_exchange": 0.139, "space_group": {"r²SCAN+rVV10": "P1, with a polar distortion", "PBEsol": "Cm, with a polar distortion", "LDA": "Fmm2, whose arrangement is itself polar"}, "a_b_c_A": {"r²SCAN+rVV10": [4.611, 4.612, 2.985]}, "angles_deg": {"r²SCAN+rVV10": [90.0, 90.0, 90.0]}, "volume_per_formula_unit_A3": {"r²SCAN+rVV10": 31.74}, "polarisation_of_the_ions'_shifts_by_formal_charges_uC_per_cm2": {"r²SCAN+rVV10": 7.4}, "saddles_that_it_left": {"r²SCAN+rVV10": ["Cm, with a vibration of 30i per cm, for a gain of 0.07 meV per formula unit"]}, "what_explains_them_in_r²SCAN+rVV10": {"by_element": {"Ti": {"shortest_bond_A": 1.872, "coordination": 5.9, "largest_shift_A": 0.11}, "Sb": {"shortest_bond_A": 1.961, "coordination": 6.0, "largest_shift_A": 0.06}, "In": {"shortest_bond_A": 2.098, "coordination": 6.0, "largest_shift_A": 0.03}, "O": {"largest_shift_A": 0.18}}, "framework's_bonds": {"ideal": 96, "lost": 0, "new": 0}, "valence_edge": {"elements'_shares": {"O": 0.98}}, "conduction_edge": {"elements'_shares": {"Ti": 0.92, "O": 0.05}}}, "changes": {"from": "rutile TiO₂, stress-free", "the gap, in eV": {"r²SCAN+rVV10": 0.02, "HSE06": 0.01, "dielectric-dependent hybrid": 0.11, "methods_agree_on_the_sign": "no"}}, "r²SCAN+rVV10_structure": {"cell_A": [[4.613, 4.615, 5.972], [4.61, 4.611, -5.967], [-4.612, 4.61, -5.969]], "fractional_positions": {"Ti": "0.1190 0.3743 0.0036; 0.9935 0.9997 0.9947; 0.3723 0.1243 0.0048; 0.1209 0.8703 0.4933; 0.9929 0.5090 0.5012; 0.3749 0.6297 0.4934; 0.6313 0.3807 0.4934; 0.8719 0.1272 0.4933; 0.2440 0.7487 0.9962; 0.6166 0.8767 0.9989; 0.4936 0.4995 0.9950; 0.8688 0.6278 0.9976; 0.7440 0.2487 0.9961; 0.7518 0.7503 0.5013", "Sb": "0.2471 0.2544 0.5013", "In": "0.5050 0.9967 0.5015", "O": "0.0995 0.0968 0.5010; 0.2215 0.2793 0.6989; 0.4697 0.0317 0.7052; 0.0241 0.4771 0.3033; 0.1012 0.5964 0.0030; 0.2660 0.2357 0.2973; 0.1566 0.1502 0.0068; 0.3515 0.3440 0.0064; 0.5988 0.0987 0.9984; 0.0300 0.9726 0.8067; 0.2769 0.7190 0.8063; 0.1514 0.6499 0.5005; 0.3405 0.8393 0.5010; 0.5282 0.4712 0.8066; 0.2231 0.7763 0.1959; 0.4046 0.4018 0.5013; 0.5973 0.5979 0.5009; 0.7817 0.2239 0.8064; 0.4764 0.5289 0.1961; 0.6627 0.1606 0.5014; 0.8511 0.3501 0.5001; 0.7246 0.2775 0.1959; 0.9717 0.0239 0.1962; 0.7438 0.7570 0.7078; 0.9752 0.5258 0.6966; 0.5374 0.9638 0.2947; 0.4023 0.9022 0.9987; 0.7798 0.7215 0.3056; 0.6509 0.6558 0.9954; 0.8458 0.8497 0.9949; 0.9047 0.3997 0.0036; 0.9036 0.9038 0.5012"}}, "notes_on_the_results": {"doubts": ["In PBEsol and the LDA a vibration that carries a dipole is so soft that the static permittivity along b (the most polarisable axis in PBEsol) is uncertain by more than 20%.", "The functionals differ more than twofold on the static permittivity along b (the most polarisable axis in PBEsol).", "The cell has a polar distortion in r²SCAN+rVV10 and PBEsol but not in the LDA, so their static permittivities may lie on opposite sides of a polar instability.", "In r²SCAN+rVV10 and PBEsol a field of 1 MV/cm seems to switch the cell to another polarisation or form, which may even lie slightly lower, so the permittivity between the fields includes that jump, and may not be reversible.", "In r²SCAN+rVV10, PBEsol and the LDA the cell is polar, so its permittivity may be a frozen ferroelectric's, and far from that at room temperature."]}, "run_times": ["a search with the learned potential PET-MAD, 3 runs (48 atoms): 142 to 289 s each on 16 vCPUs (AMD EPYC, Intel Xeon).", "a search with the learned potential PET-MAD, 3 runs (48 atoms): 201 to 497 s each on 32 vCPUs (AMD EPYC).", "PBEsol relaxation in VASP, 24 runs (48 atoms): 187 to 1,672 s each on 32 vCPUs (AMD EPYC, Intel Xeon).", "PBEsol forces on displaced atoms in VASP, 33 runs (48 atoms): 1,520 to 4,501 s each on 32 vCPUs (AMD EPYC, Intel Xeon).", "r²SCAN+rVV10 relaxation in VASP, 11 runs (48 atoms): 541 to 3,140 s each on 32 vCPUs (AMD EPYC, Intel Xeon).", "PBEsol permittivity and Born charges by perturbation theory in VASP, 3 runs (48 atoms): 4,691 to 11,599 s each on 32 vCPUs (AMD EPYC, Intel Xeon).", "r²SCAN+rVV10 forces on displaced atoms in VASP, 29 runs (48 atoms): 1,107 to 4,110 s each on 32 vCPUs (AMD EPYC, Intel Xeon).", "r²SCAN+rVV10 relaxation under constant forces in VASP, 8 runs (48 atoms): 1,830 to 4,478 s each on 32 vCPUs (AMD EPYC).", "r²SCAN+rVV10 levels on a fine mesh in VASP (48 atoms): 1,951 s on 32 vCPUs (AMD EPYC).", "PBEsol relaxation under constant forces in VASP, 6 runs (48 atoms): 793 to 1,390 s each on 32 vCPUs (AMD EPYC, Intel Xeon).", "PBEsol levels on a fine mesh in VASP, 4 runs (48 atoms): 775 to 1,747 s each on 32 vCPUs (AMD EPYC, Intel Xeon).", "LDA relaxation in VASP, 4 runs (48 atoms): 201 to 1,321 s each on 32 vCPUs (AMD EPYC).", "LDA forces on displaced atoms in VASP, 5 runs (48 atoms): 763 to 2,770 s each on 32 vCPUs (AMD EPYC, Intel Xeon).", "LDA permittivity and Born charges by perturbation theory in VASP (48 atoms): 4,422 s on 32 vCPUs (AMD EPYC).", "LDA relaxation under constant forces in VASP, 3 runs (48 atoms): 1,024 to 1,254 s each on 32 vCPUs (AMD EPYC).", "LDA levels on a fine mesh in VASP (48 atoms): 789 s on 32 vCPUs (Intel Xeon).", "HSE06 single point in VASP, 3 runs (48 atoms): 1,470 to 2,149 s each on 32 vCPUs (AMD EPYC, Intel Xeon).", "dielectric-dependent hybrid single point in VASP (48 atoms): 1,996 s on 32 vCPUs (AMD EPYC)."]}